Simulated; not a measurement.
{"formula": "Mn2P4O13", "space_group": "C2/c", "property": "relaxed structure and formation energy", "method": {"name": "r²SCAN+U+rVV10 (U = 1.7 eV on Mn)", "program": "dft", "known_error": "On oxides and halides with a U in our tests, it missed measured formation enthalpies by 0.03 eV per atom and volumes by 2% on average. Its competing phases and elements may have used any of our builds. Put on one zero, their energies agreed within 0.13 meV per atom in nine of ten, but about one magnetic run in fifty ended in another state."}, "notes": ["The hull is built from a list of measured and predicted phases of these elements, in the same method. Most of those were relaxed by a learned potential and then loosely by DFT, which in a few left the potential's cell as it was.", "The energies of the metals with a U, and of O₂, F₂ and Cl₂, each have a shift that is fitted to measured formation enthalpies.", "A label such as P1 counts that element's sites, in the structure's order.", "The formation energy is relative to Mn's fitted energy, black P (measured enthalpies usually start from red P or else from white P, which lies higher) and O₂'s fitted energy.", "Its gap is called direct or indirect in the zone of the magnetic cell, which is twice as large as the crystal's primitive cell and folds its bands.", "In our tests on oxides, the gap in r²SCAN with a U missed measured ones by 0.5 eV on average, and was about as often too wide as too narrow.", "r²SCAN+U+rVV10 can choose the wrong magnetic order, or give one to a crystal that really has none."], "caution": "Some of these results are doubtful; see the notes after them.", "structure": {"cell": {"a": 12.792, "b": 6.115, "c": 14.922, "beta": 123.52}, "sites": [["Mn", "8f", 0.1654, 0.0569, 0.0928], ["P", "8f", 0.0553, 0.2332, 0.8628], ["P", "8f", 0.1637, 0.4375, 0.6485], ["O", "4e", 0, 0.8866, 0.25], ["O", "8f", 0.0604, 0.0543, 0.9356], ["O", "8f", 0.0519, 0.4013, 0.6647], ["O", "8f", 0.1689, 0.3599, 0.8944], ["O", "8f", 0.2187, 0.0377, 0.2394], ["O", "8f", 0.1705, 0.2506, 0.5853], ["O", "8f", 0.1271, 0.3569, 0.0815]], "relaxed_in": "r²SCAN+U+rVV10 (U = 1.7 eV on Mn)", "before_relaxation": {"source": "a calculated one from the Materials Project", "space_group": "C2/c", "cell": {"a": 12.652, "b": 6.204, "c": 14.373, "beta": 114.67}, "sites": [["Mn", "8f", 0.2225, 0.0283, 0.1058], ["P", "8f", 0.0235, 0.332, 0.8618], ["P", "8f", 0.2127, 0.4706, 0.6571], ["O", "4e", 0, 0.7629, 0.25], ["O", "8f", 0.0321, 0.1518, 0.9328], ["O", "8f", 0.0875, 0.4876, 0.6599], ["O", "8f", 0.1205, 0.4977, 0.8894], ["O", "8f", 0.1977, 0.0338, 0.2316], ["O", "8f", 0.2146, 0.2758, 0.5932], ["O", "8f", 0.2293, 0.3327, 0.1003]]}}, "values": {"formation_energy_eV_per_atom": -2.31, "energy_above_hull_meV_per_atom": 9, "band_gap_eV": 2.04, "gap_is_direct": false, "least_direct_gap_eV": 2.15, "density_g_per_cm3": 3.01, "volume_Å3_per_atom": 12.81, "magnetic_order": "antiferromagnetic", "kind_of_order_is_decided_in_this_method": true, "net_moment_μB_per_formula_unit": 0.0, "dimensions_of_bonding": 3, "is_polar": false, "nearest_neighbours_Å": {"P–O": 1.48, "Mn–O": 1.88}, "neighbours": {"Mn": "5 O at 1.88 to 2.08 Å [MnO₅ square pyramid; 1 more O at 2.76 Å]", "P1 and P2": "4 O at 1.48 to 1.60 Å", "O1 and O3": "2 P at 1.58 to 1.60 Å (125 to 141° apart)", "O2, O4, O5, O6 and O7": "1 P at 1.48 to 1.52 Å and 1 Mn at 1.88 to 2.08 Å (P–O–Mn 126 to 158°)"}, "shortest_distances_of_other_pairs_Å": {"Mn–Mn": 3.62}, "lowest_mixture_of_other_formulas": [{"formula": "MnP3O9", "space_group": "Pccn", "share_of_atoms": 0.684, "formation_energy_eV_per_atom": -2.315, "structure_is_from": "the Materials Project"}, {"formula": "MnPO4", "space_group": "P2_1/c", "share_of_atoms": 0.316, "formation_energy_eV_per_atom": -2.324, "structure_is_by_analogy": true}], "energy_above_that_mixture_meV_per_atom": 9}, "notes_on_the_results": {"notes": ["DFT reaches this structure both by itself and after a learned potential has taken the relaxation's first steps. No distortion of lower symmetry was looked for, except any that an order of spins or orbitals brings, so the crystal may be unstable against one.", "The crystal's relaxation moved far from the starting structure.", "Through its 5 O, Mn shares corners with 5 P. Through its 4 O, P1 shares corners with 2 Mn and 2 P (P–O–P 125 to 141°). Through its 4 O, P2 shares corners with 3 Mn and 1 P (P–O–P 141°).", "The crystal's strongest bonds, judged by their lengths, formed layers before its relaxation, and now form a three-dimensional network. A bond that joins them, Mn–O, has shortened from 2.75 to 1.96 Å.", "Another structure of this formula, one from the Materials Project in space group P2_1/c, lies 1 meV per atom above the crystal, which counts as a tie, and its volume is about 6% smaller.", "Occupations of the d shells' natural orbitals, out of 1 for each spin, with U = 1.7 eV on Mn: Mn, majority 0.99 × 3, 0.98, 0.41 and minority 0.23, 0.11, 0.08, 0.07, 0.06.", "The electrons with a U may settle in several states, and this is the lowest that a search found in this cell."]}, "run_times": {"relaxation_and_ground_state": ["The learned potential PET-OMat, first guess at the structure, which DFT may not use (38 atoms): 11 s on 4 vCPUs (Intel Xeon).", "r²SCAN+U+rVV10 single point, 25 runs (spin-polarised): from 6 s (38 atoms, 24 k-points, light settings) to 2.3 min (38 atoms, 100 k-points) on 16 vCPUs, summing to 11 min.", "r²SCAN+U+rVV10 search for the lowest filling of the orbitals, 3 runs (spin-polarised, light settings): from 16 s (76 atoms, 4 k-points) to 90 s (38 atoms, 9 k-points) on 16 vCPUs, summing to 2.1 min.", "r²SCAN+U+rVV10 relaxation, 3 runs (38 atoms, spin-polarised): from 18 s (15 k-points, 2 steps) to 74 s (15 k-points, 18 steps) on 16 vCPUs (Intel Xeon), summing to 2.4 min.", "r²SCAN+U+rVV10 single point with band energies, 2 runs (76 atoms, 50 k-points, spin-polarised): 92 s (bands at 20 k-points) and 1.8 min (bands at 49 k-points) on 16 vCPUs (Intel Xeon).", "Together these used 5.1 vCPU-hours."]}}